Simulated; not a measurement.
{"formula": "C6H7BrN2O3Pb", "space_group": "P2_1/c", "property": "Bader charges", "method": {"name": "r²SCAN+rVV10, with Bader's analysis of the density", "program": "our DFT code", "known_error": "In our tests on over 100 crystals, our DFT code's and VASP's mean charges of an element differed by 0.01 e in the median, and by about 0.3 e at most, in perchlorates, where our DFT code's match a calculation with all the electrons."}, "notes": ["Sites are numbered by element in the order of the structure's list, and are given only where an element's atoms differ by 0.05 e or more.", "A Bader charge is not an oxidation state: in a salt it's usually smaller, and in an alloy it also counts how the atoms share the space.", "Our own script averages the atoms' charges, and gives any maximum of the density on a bond between two like atoms of a non-metal or metalloid to those atoms.", "The values leave out spin–orbit coupling.", "The remaining notes are on the crystal's structure and ground state.", "The gap in r²SCAN+rVV10 is typically 20 to 30% too narrow, by our tests."], "caution": "The crystal's structure or ground state is in some doubt; see the notes after the results.", "values": {"mean_charges_e": {"Pb": 1.41, "C": 0.66, "O": -1.26, "N": -1.31, "H": 0.24, "Br": -0.67}, "charges_of_unlike_sites_e": {"C1": 1.75, "C2": 0.56, "C3": 0.57, "C4": 0.56, "C5": 0.57, "C6": -0.03, "H1": 0.15, "H2": 0.62, "H3": 0.07, "H4": 0.11, "H5": 0.6, "H6": 0.06, "H7": 0.04}, "mean_basin_volumes_Å3": {"Pb": 23.7, "C": 8.5, "O": 18.1, "N": 14.2, "H": 5.1, "Br": 39.0}}, "structure": {"cell": {"a": 7.499, "b": 6.69, "c": 18.807, "beta": 96.97}, "sites": [["Pb", "4e", 0.2022, 0.2328, 0.2174], ["C", "4e", 0.038, 0.0861, 0.8611], ["C", "4e", 0.132, 0.2306, 0.393], ["C", "4e", 0.1467, 0.1944, 0.4662], ["C", "4e", 0.2732, 0.5665, 0.877], ["C", "4e", 0.2844, 0.6065, 0.9505], ["C", "4e", 0.3624, 0.7054, 0.4829], ["O", "4e", 0.0187, 0.0704, 0.7929], ["O", "4e", 0.0185, 0.039, 0.0981], ["O", "4e", 0.2337, 0.5459, 0.1387], ["N", "4e", 0.1979, 0.1002, 0.3492], ["N", "4e", 0.2223, 0.0276, 0.4943], ["H", "4e", 0.0954, 0.1992, 1.0023], ["H", "4e", 0.237, -0.0262, 0.5867], ["H", "4e", 0.2574, 0.6191, 0.5047], ["H", "4e", 0.3263, 0.6711, 0.8406], ["H", "4e", 0.3149, 0.6554, 0.1542], ["H", "4e", 0.4208, 0.6147, 0.4436], ["H", "4e", 0.4647, 0.7384, 0.5279], ["Br", "4e", 0.491, 0.5616, 0.6885]], "relaxed_in": "r²SCAN+rVV10", "starting_structure": "a measured one from the Crystallography Open Database"}, "ground_state": {"method": "r²SCAN+rVV10", "program": "our DFT code", "energy_above_hull_meV_per_atom": 172, "magnetic_order": "none"}, "notes_on_the_results": {"notes": ["The remaining notes are on the crystal's structure and ground state.", "The crystal's relaxation moved far from the starting structure."]}, "run_times": {"this_property": ["Our DFT code, r²SCAN+rVV10 single point with Bader charges (80 atoms, 50 k-points): 52 s on 16 vCPUs (AMD EPYC)."]}}